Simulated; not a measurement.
{"material": "amorphous SiO₂/largely crystalline HfO₂ with an oxide layer of 50% Cs and 50% Sc", "family": "dipole layers between amorphous silica and largely crystalline hafnia", "design": {"dopant": "Cs", "codopant": "Sc", "share": 50}, "added_cations_1e14_per_cm2": {"Cs": 3.63, "Sc": 3.63}, "method": "Learned potentials made this structure. NEP89 quenched the two films, and PET-MAD relaxed them, and then, with every mass set to 25 u, melted the middle of the stack at 5000 K, held it at 3200 K for 4.5 ps, cooled it to 1400 K in 9 ps and then to 100 K, and relaxed it. r²SCAN at 500 eV (PAW, Γ point, dipole correction) then relaxed it for up to 12 steps, towards 0.12 eV/Å. Atoms tagged 0 stayed where the potentials put them, and those tagged 2 moved as one body. The undoped stacks' and crystalline oxides' values were calculated beforehand in the DFT code, with the same PAW files. A threshold shift is the vacuum step of a blank, which is the same stack with a layer of HfO₂, less this stack's.", "check_against_measurements": "This method missed its check: for six elements, differences between mean shifts were 0.32 V off, where 0.25 was allowed and predicting no change gives 0.44. That supports a large change's direction, and not its size. The other quantities are unchecked. No measured shift was compared for Cs. Measured with Sc alone, in other stacks: −0.05 V for a whole film of its oxide, with fixed charge taken out (Adachi et al., ECS Transactions 11(4), 157, 2007).", "limits": "There is no silicon channel, gate metal or fixed charge, and the layer was put at the interface by hand. The potentials have no explicit long-range electrostatics. PET-MAD's energies favour large dipoles more than r²SCAN's do, so it probably exaggerates differences between layers. The slab's free faces can set its gap. The melt's height is fixed by an assumed volume for each oxide, which the added thickness mostly repeats.", "note": "This is one small glass. Its step scatters from glass to glass by 0.6 to 1.2 V, depending on the layer, so only the mean of many is a prediction. A state's shares are as the DFT code divides it among the atoms, and another division would give other shares.", "zero_of_the_shifts": "The blank only adds HfO₂ to HfO₂, which should shift nothing, yet its vacuum step lies 0.26 ± 0.05 V from that of the stack with no layer, for an unknown cause. So the zero of these shifts is unsure by about that much, and those from the blank were mostly more negative than the measured ones.", "threshold_shift_of_all_cells_V": {"mean": -1.004, "standard_error": 0.094, "cells": 127, "mean_from_the_stack_with_no_layer": -0.738}, "r2SCAN": {"vacuum_step_hafnia_less_silica_eV": -1.548, "slab_gap_eV": 3.505, "highest_filled_state_shares": {"O": 0.96, "Si": 0.02, "Hf": 0.01, "Sc": 0.01, "Cs": 0.0}, "lowest_empty_state_shares": {"O": 0.4, "Si": 0.0, "Hf": 0.6, "Sc": 0.0, "Cs": 0.0}, "threshold_shift_V": -0.243, "largest_force_left_eV_per_angstrom": 0.161, "dopants": {"Cs": {"effective_coordination_number": 8.64, "oxygen_bond_angstrom": 3.233, "share_of_its_oxygens_on_Si": 0.5, "share_of_its_oxygens_on_Hf": 0.62}, "Sc": {"effective_coordination_number": 4.53, "oxygen_bond_angstrom": 2.046, "share_of_its_oxygens_on_Si": 0.5, "share_of_its_oxygens_on_Hf": 0.69}}, "Si_O_Si_bridges": 42, "oxygens_on_one_Si": 12, "O_O_bonds": 0}, "structure_from_the_learned_potentials": {"cell_angstrom": [10.5, 10.5, 29.0], "elements": "O O Si O Si O Si O O O O Si O Si O O Si O O O O O O Si O O O O Si O O O Si Si Si O O Si O O Si O Si O O Si Si O O Si O Si Si O Si Si O O O O O O O O O O O Si O O Si Si Hf O O Hf O Hf Hf O O O O O O Hf O Hf O O O O O Hf Hf O Hf Hf O O Hf Hf O O Hf Hf Hf O O Hf O Hf O O O O O O Hf Hf O O O Hf O Hf O O O O O O O O O O O O Hf O O O Hf Hf O Sc O Sc O O Sc Sc O Cs O O O Cs Cs Cs", "tags": "1110001100010010101011111100111101111010010011000101000010111001101101012222221122122222112122221221112112112121112222121212112111211111211211211111111111111111", "positions_angstrom": [[6.843, 3.01, 10.292], [3.011, 5.231, 9.874], [0.615, 6.123, 10.567], [10.055, 2.446, 8.81], [4.059, 4.326, 5.86], [10.076, 6.903, 7.651], [3.194, 5.964, 11.325], [7.844, 1.636, 12.2], [9.13, 8.247, 5.773], [6.52, 6.773, 7.614], [8.006, 0.011, 5.705], [4.962, 8.342, 11.365], [5.602, 4.932, 5.794], [1.937, 6.441, 5.552], [1.212, 7.291, 9.584], [5.473, 0.71, 6.442], [0.857, 2.942, 17.001], [7.048, 4.171, 7.846], [1.721, 4.014, 16.189], [9.766, 10.467, 7.558], [8.949, 0.416, 10.095], [5.704, 8.242, 9.898], [1.958, 2.918, 9.18], [3.226, 1.968, 9.128], [5.458, 5.222, 9.463], [9.827, 6.791, 11.228], [3.003, 5.303, 5.014], [2.064, 6.485, 7.177], [8.473, 0.217, 11.69], [1.284, 6.58, 15.289], [4.452, 2.991, 9.22], [4.024, 5.243, 12.444], [3.913, 1.186, 6.286], [8.3, 6.65, 10.725], [6.857, 4.355, 9.436], [4.441, 9.813, 11.85], [1.632, 6.034, 11.81], [9.46, 9.825, 6.068], [8.065, 5.229, 10.008], [7.665, 1.368, 7.899], [1.809, 9.397, 5.809], [8.134, 7.749, 9.539], [6.841, 5.403, 6.791], [6.835, 9.361, 7.818], [7.424, 9.513, 11.998], [0.555, 3.141, 9.886], [6.793, 7.977, 8.673], [0.389, 10.054, 5.284], [3.007, 0.001, 5.576], [3.994, 0.845, 11.736], [3.948, 2.685, 5.567], [4.08, 4.542, 8.896], [1.074, 7.456, 8.012], [0.328, 6.162, 5.247], [9.141, 1.09, 8.574], [9.542, 6.713, 6.125], [2.774, 1.289, 12.716], [3.537, 4.511, 7.34], [3.316, 0.862, 10.263], [5.217, 1.824, 11.983], [0.239, 4.723, 9.892], [3.166, 1.264, 7.732], [1.465, 8.93, 7.372], [2.066, 3.789, 13.418], [3.611, 7.494, 11.039], [2.218, 7.992, 5.047], [0.473, 1.802, 13.841], [6.622, 2.627, 11.86], [8.254, 5.712, 6.011], [0.712, 2.573, 11.392], [6.946, 0.243, 6.948], [1.535, 2.407, 12.844], [9.857, 8.832, 23.549], [2.853, 2.335, 21.98], [8.102, 4.739, 23.976], [8.106, 0.925, 22.461], [9.851, 2.337, 21.977], [4.604, 0.925, 22.464], [6.345, 0.107, 19.84], [9.664, 10.418, 12.728], [2.854, 7.583, 21.964], [1.105, 9.977, 23.981], [9.328, 8.672, 17.683], [8.108, 9.981, 23.982], [9.855, 5.056, 22.161], [6.356, 8.834, 23.553], [6.354, 10.31, 22.172], [1.107, 6.171, 22.444], [2.815, 10.078, 18.119], [8.093, 3.663, 19.626], [4.602, 9.981, 23.986], [4.972, 6.005, 20.311], [9.86, 7.583, 21.961], [2.856, 3.588, 23.562], [6.354, 3.592, 23.557], [8.103, 2.295, 23.933], [2.662, 2.492, 19.863], [9.853, 3.59, 23.559], [9.856, 10.31, 22.165], [4.632, 5.618, 15.257], [6.29, 7.462, 19.672], [7.402, 8.169, 13.573], [4.606, 2.293, 23.937], [4.419, 0.868, 20.356], [6.102, 4.329, 19.884], [1.105, 0.924, 22.459], [9.707, 2.393, 19.795], [10.28, 6.442, 19.081], [1.105, 7.535, 23.92], [9.699, 8.215, 19.7], [1.105, 4.733, 23.977], [8.84, 5.251, 18.407], [0.266, 1.601, 16.295], [4.894, 8.918, 19.949], [6.355, 5.057, 22.156], [8.108, 7.541, 23.915], [6.35, 2.336, 21.977], [2.857, 5.054, 22.163], [2.92, 9.681, 19.972], [8.106, 6.174, 22.442], [4.471, 3.415, 19.406], [4.606, 4.738, 23.978], [7.686, 9.008, 19.887], [2.855, 8.832, 23.552], [1.588, 0.816, 20.36], [10.044, 0.27, 14.725], [1.101, 2.29, 23.934], [6.43, 0.33, 17.914], [7.171, 6.302, 14.546], [7.967, 1.138, 20.435], [6.357, 7.586, 21.963], [0.641, 9.517, 15.902], [7.971, 6.332, 20.229], [10.102, 3.615, 17.897], [9.916, 0.786, 18.767], [7.507, 6.639, 12.092], [4.609, 7.54, 23.915], [9.28, 8.272, 14.415], [7.53, 9.52, 16.916], [2.855, 10.308, 22.168], [6.391, 7.884, 17.744], [8.31, 0.29, 15.596], [4.606, 6.172, 22.442], [10.251, 7.594, 15.956], [1.006, 3.47, 20.159], [5.755, 5.596, 13.323], [8.899, 6.138, 16.635], [0.907, 0.133, 17.682], [5.468, 7.714, 12.771], [6.57, 8.658, 15.368], [2.6, 5.148, 14.76], [6.265, 6.501, 16.24], [1.081, 8.756, 19.786], [9.402, 4.499, 13.815], [6.619, 3.864, 12.857], [6.611, 5.288, 18.179], [1.958, 2.168, 17.972], [1.389, 9.168, 11.829], [2.613, 6.107, 18.386], [4.399, 1.621, 16.093]]}, "structure_after_r2SCAN": {"cell_angstrom": [10.5, 10.5, 29.0], "elements": "O O Si O Si O Si O O O O Si O Si O O Si O O O O O O Si O O O O Si O O O Si Si Si O O Si O O Si O Si O O Si Si O O Si O Si Si O Si Si O O O O O O O O O O O Si O O Si Si Hf O O Hf O Hf Hf O O O O O O Hf O Hf O O O O O Hf Hf O Hf Hf O O Hf Hf O O Hf Hf Hf O O Hf O Hf O O O O O O Hf Hf O O O Hf O Hf O O O O O O O O O O O O Hf O O O Hf Hf O Sc O Sc O O Sc Sc O Cs O O O Cs Cs Cs", "tags": "1110001100010010101011111100111101111010010011000101000010111001101101012222221122122222112122221221112112112121112222121212112111211111211211211111111111111111", "positions_angstrom": [[6.817, 2.968, 10.28], [3.028, 5.213, 9.901], [0.573, 6.172, 10.553], [10.055, 2.446, 8.81], [4.059, 4.326, 5.86], [10.076, 6.903, 7.651], [3.162, 6.003, 11.311], [7.78, 1.579, 12.204], [9.13, 8.247, 5.773], [6.52, 6.773, 7.614], [8.006, 0.011, 5.705], [4.906, 8.38, 11.3], [5.602, 4.932, 5.794], [1.937, 6.441, 5.552], [1.177, 7.339, 9.594], [5.473, 0.71, 6.442], [1.172, 2.988, 16.815], [7.048, 4.171, 7.846], [1.898, 4.165, 16.044], [9.766, 10.467, 7.558], [8.959, 0.438, 10.073], [5.683, 8.252, 9.867], [1.94, 3.034, 8.986], [3.162, 2.026, 9.09], [5.463, 5.208, 9.474], [9.781, 6.775, 11.268], [3.003, 5.303, 5.014], [2.064, 6.485, 7.177], [8.541, 0.226, 11.654], [1.45, 6.707, 14.993], [4.431, 2.991, 9.227], [3.975, 5.437, 12.54], [3.913, 1.186, 6.286], [8.266, 6.619, 10.732], [6.852, 4.325, 9.438], [4.374, 9.855, 11.743], [1.601, 6.029, 11.788], [9.46, 9.825, 6.068], [8.062, 5.18, 10.04], [7.665, 1.368, 7.899], [1.809, 9.397, 5.809], [8.12, 7.706, 9.538], [6.841, 5.403, 6.791], [6.835, 9.361, 7.818], [7.514, 9.496, 11.895], [0.576, 3.222, 9.78], [6.793, 7.977, 8.673], [0.389, 10.054, 5.284], [3.007, 0.001, 5.576], [3.868, 0.871, 11.703], [3.948, 2.685, 5.567], [4.081, 4.54, 8.895], [1.074, 7.456, 8.012], [0.328, 6.162, 5.247], [9.141, 1.09, 8.574], [9.542, 6.713, 6.125], [2.642, 1.202, 12.739], [3.537, 4.511, 7.34], [3.139, 0.978, 10.273], [5.111, 1.84, 11.967], [0.225, 4.796, 9.813], [3.166, 1.264, 7.732], [1.465, 8.93, 7.372], [2.208, 3.738, 13.29], [3.56, 7.526, 10.97], [2.218, 7.992, 5.047], [0.252, 2.068, 13.662], [6.566, 2.583, 11.846], [8.254, 5.712, 6.011], [0.804, 2.642, 11.259], [6.946, 0.243, 6.948], [1.494, 2.439, 12.748], [10.138, 8.862, 23.316], [3.135, 2.364, 21.747], [8.384, 4.768, 23.743], [8.387, 0.954, 22.228], [10.133, 2.367, 21.744], [4.886, 0.954, 22.231], [6.617, 0.132, 19.625], [9.776, 10.424, 12.645], [3.135, 7.612, 21.731], [1.386, 10.006, 23.748], [9.477, 8.614, 17.47], [8.39, 10.011, 23.749], [10.137, 5.085, 21.928], [6.637, 8.863, 23.32], [6.635, 10.339, 21.939], [1.388, 6.2, 22.211], [3.149, 10.099, 17.887], [8.436, 3.66, 19.493], [4.883, 10.01, 23.754], [5.273, 6.028, 20.072], [10.142, 7.613, 21.728], [3.137, 3.618, 23.329], [6.636, 3.621, 23.324], [8.384, 2.325, 23.7], [2.971, 2.535, 19.642], [10.135, 3.619, 23.326], [10.138, 10.339, 21.932], [4.699, 5.51, 15.216], [6.549, 7.502, 19.437], [7.355, 8.294, 13.514], [4.888, 2.323, 23.704], [4.692, 0.886, 20.131], [6.448, 4.32, 19.754], [1.387, 0.953, 22.226], [10.025, 2.358, 19.567], [10.54, 6.474, 18.916], [1.386, 7.564, 23.687], [9.974, 8.28, 19.44], [1.387, 4.762, 23.744], [9.158, 5.214, 18.229], [0.695, 1.632, 16.06], [5.16, 8.926, 19.734], [6.636, 5.086, 21.923], [8.389, 7.57, 23.682], [6.632, 2.365, 21.744], [3.138, 5.083, 21.93], [3.208, 9.705, 19.738], [8.387, 6.203, 22.209], [4.791, 3.453, 19.307], [4.888, 4.767, 23.745], [7.931, 9.016, 19.664], [3.136, 8.861, 23.319], [1.881, 0.852, 20.129], [10.186, 0.408, 14.62], [1.382, 2.32, 23.701], [6.622, 0.302, 17.708], [7.119, 6.472, 14.57], [8.256, 1.14, 20.194], [6.638, 7.616, 21.73], [0.81, 9.552, 15.709], [8.175, 6.291, 19.997], [10.375, 3.552, 17.719], [10.238, 0.742, 18.533], [7.424, 6.621, 12.07], [4.89, 7.569, 23.682], [9.203, 8.323, 14.449], [7.676, 9.544, 16.636], [3.136, 10.337, 21.935], [6.578, 7.793, 17.442], [8.574, 0.504, 15.613], [4.887, 6.202, 22.21], [10.396, 7.609, 15.806], [1.314, 3.502, 19.942], [5.819, 5.654, 13.252], [9.253, 6.017, 16.441], [1.254, 0.163, 17.44], [5.429, 7.799, 12.718], [6.552, 9.238, 15.048], [2.739, 5.192, 14.528], [6.29, 6.164, 16.268], [1.361, 8.804, 19.493], [9.426, 4.629, 13.662], [6.558, 3.85, 12.818], [6.942, 5.115, 17.947], [2.308, 2.241, 17.753], [1.599, 8.819, 12.658], [2.859, 6.118, 18.161], [4.647, 1.297, 15.593]]}, "run_times": ["melt and quench of 2 cells with the learned potential PET-MAD, 64 runs (160 atoms): 2,066 to 4,854 s each on 4 vCPUs (AMD EPYC, Intel Xeon).", "r²SCAN relaxation, 127 runs (160 atoms): 124 to 1,353 s each on 16 vCPUs (AMD EPYC, Intel Xeon).", "HSE06 single point, 4 runs (160 atoms): 469 to 1,361 s each on 16 vCPUs (AMD EPYC, Intel Xeon)."]}